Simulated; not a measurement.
{"formula": "Ca4PtGa", "space_group": "C2/c", "property": "Bader charges", "method": {"name": "r²SCAN, with Bader's analysis of the density", "program": "our DFT code", "known_error": "In our tests on over 100 crystals, our DFT code's and VASP's mean charges of an element differed by 0.01 e in the median, and by about 0.3 e at most, in perchlorates, where our DFT code's match a calculation with all the electrons."}, "notes": ["A Bader charge is not an oxidation state: in a salt it's usually smaller, and in an alloy it also counts how the atoms share the space.", "Our own script averages the atoms' charges, and gives any maximum of the density on a bond between two like atoms of a non-metal or metalloid to those atoms.", "Electrons between the atoms, as in an electride, count as an atom's unless the density has a maximum there.", "The values leave out spin–orbit coupling."], "caution": "The crystal's structure or ground state is in some doubt; see the notes after the results.", "structure": {"cell": {"a": 9.321, "b": 13.679, "c": 6.57, "beta": 121.78}, "sites": [["Ca", "8f", 0.1212, 0.1748, 0.0847], ["Ca", "8f", 0.2057, 0.4405, 0.2778], ["Pt", "4e", 0, 0.0056, 0.25], ["Ga", "4e", 0, 0.6364, 0.25]], "relaxed_in": "r²SCAN", "starting_structure": "a calculated one from the Alexandria database"}, "values": {"mean_charges_e": {"Ca": 1.24, "Pt": -2.24, "Ga": -2.7}, "mean_basin_volumes_Å3": {"Ca": 18.6, "Pt": 43.4, "Ga": 60.3}}, "ground_state": {"method": "r²SCAN", "program": "our DFT code", "energy_above_hull_meV_per_atom": 62, "magnetic_order": "ferromagnetic", "kind_of_order_is_decided_in_this_method": false}, "notes_on_the_results": {"notes": ["The remaining notes are on the crystal's structure and ground state.", "The magnetic order is undecided, since no order with opposed spins was tried. DFT often gives a metal weak moments that the real one lacks, so this one's may not be real."]}, "run_times": {"this_property": ["Our DFT code, r²SCAN single point with Bader charges (12 atoms, 288 k-points, spin-polarised): 98 s on 16 vCPUs (AMD EPYC)."]}}